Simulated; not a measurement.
{"formula": "ZrTi6Sn6", "space_group": "P6/mmm", "property": "Mössbauer parameters", "of": {"nucleus": "119Sn"}, "method": {"name": "r²SCAN", "program": "dft", "known_error": "In our tests its isomer shifts missed 27 measured ones by 0.12 mm/s on average, and its splittings were typically a quarter off, and too large for tin(II)."}, "notes": ["The parameters are for atoms at rest. Velocities are for the γ ray of 23.87 keV. The splitting has the sign of eQVzz, for the excited level's tabulated quadrupole moment Q of −132 mb (Stone, IAEA, INDC(NDS)-0833, 2021). A site's number counts its element's sites in the structure's order.", "The hyperfine field rests on the calculated magnetic order, leaves out its orbital and dipolar parts, and isn't given as a value. At Sb in Pd₂MnSb it was 15% too large (Phys. Rev. C 13, OSTI 7362589).", "The isomer shift is against CaSnO₃ or SnO₂, from the density at the nucleus by a straight line that is fitted to the measured shifts of 27 sites. How well it ranks similar crystals hasn't been tested.", "Spin–orbit coupling is left out, which can move the gradients at and beside Sn. In our tests it moved some heavy elements' by next to nothing, and Bi's in Bi₂Se₃ by over half.", "The gradients are those of the magnetic state, whose order, uneven filling of the orbitals or slight distortion can give a site a gradient or an asymmetry that the structure's symmetry forbids.", "The remaining notes are on the crystal's structure and ground state.", "r²SCAN can give a metal moments that are too large, or that the real one lacks, and can choose the wrong order."], "values": {"sites": {"Sn1": {"isomer_shift_mm_per_s": 1.74, "quadrupole_splitting_mm_per_s": 1.66, "Vzz_1e21_V_per_m2": -20.0, "asymmetry": 0, "Vzz_axis": "along c", "contact_hyperfine_field_T": null}, "Sn2": {"isomer_shift_mm_per_s": 2.0, "quadrupole_splitting_mm_per_s": 2.16, "Vzz_1e21_V_per_m2": -26.0, "asymmetry": 0, "Vzz_axis": "along c", "contact_hyperfine_field_T": null}, "Sn3": {"isomer_shift_mm_per_s": 1.85, "quadrupole_splitting_mm_per_s": -1.41, "Vzz_1e21_V_per_m2": 17.1, "asymmetry": 0, "Vzz_axis": "along c (towards a neighbouring Zr)", "contact_hyperfine_field_T": null}}, "mean_isomer_shift_mm_per_s": 1.86}, "structure": {"cell": {"a": 5.67, "c": 9.535}, "sites": [["Zr", "1a", 0, 0, 0], ["Ti", "6i", 0.5, 0, 0.2466], ["Sn", "2c", "1/3", "2/3", 0], ["Sn", "2d", "1/3", "2/3", 0.5], ["Sn", "2e", 0, 0, 0.314]], "relaxed_in": "r²SCAN", "starting_structure": "a calculated one from the Alexandria database"}, "ground_state": {"method": "r²SCAN", "program": "dft", "energy_above_hull_meV_per_atom": 0, "magnetic_order": "antiferromagnetic"}, "notes_on_the_results": {"notes": ["At Sn1 the calculation gives a contact hyperfine field of size 21.6 T.", "At Sn2 the calculation gives a contact hyperfine field of zero.", "At Sn3 the calculation gives a contact hyperfine field of size 27.4 T.", "By Löwdin's projections, Sn1's valence shell holds 1.39 s and 3.17 p electrons, of which the p orbital along the axis of Vzz holds 1.19 electrons, and the two across it 0.99 each on average; Sn2's valence shell holds 1.47 s and 2.85 p electrons, of which the p orbital along the axis of Vzz holds 1.17 electrons, and the two across it 0.84 each on average; Sn3's valence shell holds 1.45 s and 3.10 p electrons, of which the p orbital along the axis of Vzz holds 0.91 electrons, and the two across it 1.09 each on average. These counts move charge from anions to cations, so they compare only between sites with like neighbours, and to about 0.03 electron. In our tests such counts followed large changes of a gradient, but not always those of about 10%. In a few test crystals an s electron was worth about +3.6 mm/s of shift, and a p electron −0.4."]}, "run_times": {"this_property": ["r²SCAN single point with electric field gradients, 2 runs (26 atoms, spin-polarised): 31 s (192 k-points) and 40 s (243 k-points) on 16 vCPUs (AMD EPYC).", "r²SCAN single point (26 atoms, 243 k-points, spin-polarised): 46 s on 16 vCPUs (AMD EPYC).", "Together these used 31 vCPU-minutes."]}}